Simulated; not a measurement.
{"molecule": "VEt4", "what": "How tetraethylvanadium ionises, takes up an electron and breaks into ions, in the gas", "formula": "C8H20V", "ligands": {"Et": "ethyl"}, "about": "Each species is calculated as one molecule in vacuum, in its lowest form found. Molecules are chosen to fill series, and some have never been made.", "series": ["The ions of MEt4, in the gas", "The ions of VEt3X, in the gas", "The ions of VX4, in the gas", "The ions of VH₄₋ₙEtₙ, in the gas", "The ions of VEt₄₋ₙClₙ, in the gas", "The ions of VEt₄₋ₙ(OH)ₙ, in the gas", "Ions by the loss of Et from MEt4, in the gas", "Ions by the loss of Et from VEt3X, in the gas", "Ions by the loss of X from VEt3X, in the gas", "Ions by the loss of X from VX4, in the gas"], "method": {"program": "PySCF 2.15.1, with density fitting. Our own code converges most of its orbitals, by direct minimisation, moves the atoms, and does some of its sums in a faster order.", "structures": "Relaxed in ωB97X-D3(BJ) and def2-TZVP (def2-SVP on C and H past 12 atoms), with core potentials beyond Kr, and with diffuse s and p functions for an anion. Differences of its forces gave the harmonic vibrations. Hirshfeld's charges and spins rest on spherical, spin-restricted Hartree–Fock atoms in their ground configurations, with fractional fillings.", "search": "A neutral's shapes, conformers and spins were searched with the learned potential OrbMol-v2, and then with DFT. Each ion was relaxed in its likely spins, first in def2-SVP, from the neutral's structure, from forms that the potential proposed and, with up to 8 atoms, from stretched and bent ones. It's the lowest form that any start reached, even if its bonds changed. Other isomers weren't searched for, and may lie lower.", "energies": "Differences of single points on those structures, with all electrons and scalar relativity (X2C), in x2c-TZVPPall with diffuse s, p and d functions (on H, x2c-TZVPall with a diffuse s). Each electronic state is the lowest found in ωB97X-D3(BJ), and the other methods start from it. Open shells are unrestricted, and so is a singlet where that was found to lower it. The main method is ωB97M-V, whose VV10 term is added after convergence, and B2GP-PLYP is a double hybrid. Each species has the spin that is lowest in ωB97M-V, unless all three other functionals put another lower. PBE0, and r²SCAN more so, tend to spread a hole or an extra electron too widely, which makes such ions too stable. An anion counts only if it holds its electron, in ωB97M-V and at its own structure, since the energy of one that doesn't depends on the basis.", "shared_terms": "Every method's value includes the same spin–orbit shift, from two-component X2C with Boettger's screening, in a split-valence basis, with 30% exact and 70% non-collinear Slater exchange, whose spin part is scaled where a transition metal's spin would otherwise change. In tests that scaling itself lowered a state by up to 0.14 eV (2% of an ionisation energy), and which states had it isn't recorded. The shift can also miss much of a degenerate level's lowering, which matters most in small radicals of heavy metals. Adiabatic values and thresholds are for 0 K, with the same unscaled zero-point energies. Vertical ones have none. An affinity is positive where the anion lies below the neutral.", "neutrals_whose_search_was_refined_in_PBE0-D3(BJ)_in_dft": ["VEt4", "VEt3", "C2H5"]}, "checks_against_measurements": ["On 24 measured vertical ionisation energies of transition metals' compounds (d⁰ and d¹⁰ halides and oxides, metallocenes and two carbonyls), ωB97M-V is off by a mean of 0.22 eV (2.3%), which passes the limit of 5% that was set beforehand, as do its trends. It had no case like this one, so this counts as unchecked.", "On 23 measured adiabatic ionisation energies of transition metals' compounds (small oxides, carbonyls, Cp compounds and three monofluorides), ωB97M-V is off by a mean of 0.22 eV (2.9%), which passes the limit of 5% that was set beforehand, as do its trends. It had no case like this one, so this counts as unchecked.", "On 36 measured adiabatic electron affinities of transition metals' compounds (mostly oxides and carbonyls, with only two halides), ωB97M-V is off by a mean of 0.20 eV (9.8%), which passes the limit of 12% that was set beforehand, as do its trends. It had no case like this one, so this counts as unchecked.", "On 14 measured vertical detachment energies (two thirds of them of metal halides' closed-shell anions), ωB97M-V is off by a mean of 0.13 eV (2.7%), but that is too few to judge. It gave no value for 1 more. Its mean signed error is -2.0%, and its largest is 0.22 eV. Its differences between related molecules are 17% off, and 5 of the 5 that are clearly not zero have the right sign. The other methods' mean errors are PBE0-D3(BJ) 11.1% on 14, r²SCAN-D4 15.0% on 14, B2GP-PLYP-D3(BJ) 5.4% on 14, CCSD(T) 1.2% on 14.", "On 16 measured thresholds of dissociative ionisation (of halomethanes, three hydrides and three carbonyls), ωB97M-V is off by a mean of 0.25 eV (2.1%), which passes the limit of 3% that was set beforehand, as do its trends. It had no case like this one, so this counts as unchecked.", "Vertical affinities and the other thresholds have no check of their own."], "check_of_the_search": "120 of these molecules, of up to 25 atoms, were drawn at random and calculated again from other starts, with twice the search. Of 63 main-group ones, 59 kept their ionisation energies and adiabatic affinity within 0.05 eV (about 0.5% of an ionisation energy), and in 1 a value changed by over 0.2 eV or only one search found the ion. Of 57 with a transition metal, 54 kept their ionisation energies and adiabatic affinity within 0.05 eV (about 0.5% of an ionisation energy), and in none a value changed by over 0.2 eV or only one search found the ion.", "check_in_a_second_code": "Psi4 1.11 repeated ωB97M-V's single points for 56 small molecules drawn at random, from its own first guess and with no search for the electronic state. Of 99 adiabatic ionisation energies and affinities, 88 agree within 0.02 eV (about 0.2% of an ionisation energy, or 1% of an affinity), and 9 differ by over 0.1 eV. In 8 of those Psi4's total energies are the higher, as they would be if it stopped in a higher state. The median difference is 0.3 meV. ", "doubts": ["Some of these results are doubtful; see the notes after them."], "ionisation": {"vertical_ionisation_energy": {"eV": {"ωB97M-V": 6.9, "PBE0-D3(BJ)": 6.78, "r²SCAN-D4": 6.47, "B2GP-PLYP-D3(BJ)": 6.39}, "agreement": "They agree on its sign, and span 0.51 eV (7% of ωB97M-V's).", "of_which_eV": {"spin–orbit": 0.0}}, "adiabatic_ionisation_energy": {"the_ion_is": "rearranged", "eV": {"ωB97M-V": 5.51, "PBE0-D3(BJ)": 5.49, "r²SCAN-D4": 5.8, "B2GP-PLYP-D3(BJ)": 5.75}, "agreement": "They agree on its sign, and span 0.31 eV (6% of ωB97M-V's).", "of_which_eV": {"zero-point": 0.24, "spin–orbit": 0.0}}, "the_ion's_relaxation_from_the_neutral's_structure_in_ωB97M-V_eV": -1.64, "the_orbital_that_is_emptied_in_ωB97M-V": {"percent_on": {"V 3d": 93}, "rms_radius_Å": 1.1, "without_that_electron_it_is_a": "singlet"}, "notes": ["VEt4⁺ has 3 new V–C contacts at a bonding distance (2.36, 2.39 Å), 4 new V–H contacts at a bonding distance (1.93, 1.94, 2.09, 2.10 Å) and 1 new C–C contact at a bonding distance (1.53 Å).", "A spectrum is unlikely to show the adiabatic value, since that form is so unlike the neutral, and a barrier may lie between them.", "In the search's def2-SVP, the lowest form with the neutral's bonds is a singlet 1.8 eV higher, which may not be a minimum."]}, "attachment": {"vertical_electron_affinity": {"eV": {"ωB97M-V": 1.02, "PBE0-D3(BJ)": 0.89, "r²SCAN-D4": 0.72, "B2GP-PLYP-D3(BJ)": 0.72}, "agreement": "They agree on its sign, and span 0.30 eV (29% of ωB97M-V's).", "of_which_eV": {"spin–orbit": 0.0}}, "adiabatic_electron_affinity": {"eV": {"ωB97M-V": 1.56, "PBE0-D3(BJ)": 1.38, "r²SCAN-D4": 1.18, "B2GP-PLYP-D3(BJ)": 1.24}, "agreement": "They agree on its sign, and span 0.38 eV (24% of ωB97M-V's).", "of_which_eV": {"zero-point": 0.09, "spin–orbit": 0.0}}, "anion's_vertical_detachment_energy": {"eV": {"ωB97M-V": 1.91, "PBE0-D3(BJ)": 1.72, "r²SCAN-D4": 1.49, "B2GP-PLYP-D3(BJ)": 1.62}, "agreement": "They agree on its sign, and span 0.42 eV (22% of ωB97M-V's).", "of_which_eV": {"spin–orbit": 0.0}}, "the_ion's_relaxation_from_the_neutral's_structure_in_ωB97M-V_eV": -0.46, "the_extra_electron's_orbital_in_the_relaxed_anion_in_ωB97M-V": {"percent_on": {"V 3d": 95}, "rms_radius_Å": 1.1, "without_that_electron_it_is_a": "doublet"}}, "breaking": {"a_threshold_is": "The least energy that an electron has to bring, for two parts at rest in their lowest forms. An ion can appear later than that, since no barrier or rate of breaking is calculated, and attachment happens only at the molecule's resonances, which aren't calculated either. A negative threshold means that the step gives out energy. To break a bond into neutrals or an ion pair, an electron usually has to excite the molecule first, which can take several eV more than the energy given. Only the breaks that are listed were calculated, and another, such as one within a ligand or the loss of H2 or HX, may need less.", "breaks": [{"parts": [{"species": "VEt3", "name": "triethylvanadium", "spins": {"VEt3": "triplet", "VEt3⁺": "doublet", "VEt3⁻": "quartet"}, "in_ωB97M-V_eV": {"adiabatic ionisation energy, to VEt3⁺ (rearranged)": 6.35, "adiabatic electron affinity, to VEt3⁻ (rearranged)": 0.86}, "notes": ["VEt3 has 2 further V–H contacts at a bonding distance (2.01, 2.02 Å).", "VEt3⁺ has 1 new V–C contact at a bonding distance (2.33 Å) and 1 new V–H contact at a bonding distance (1.92 Å).", "In the search's def2-SVP, the lowest form with the neutral's bonds is a quartet 1.2 eV higher, which may not be a minimum.", "VEt3⁻ has 2 stretched or broken V–H bonds (3.26, 3.27 Å)."]}, {"species": "C2H5", "name": "ethyl radical", "spins": {"C2H5": "doublet", "C2H5⁺": "singlet", "C2H5⁻": "singlet"}, "in_ωB97M-V_eV": {"adiabatic ionisation energy": 7.99, "adiabatic electron affinity": -0.24}}], "thresholds": [{"bond dissociation energy at 0 K": "VEt4 → VEt3 + C2H5", "eV": {"ωB97M-V": 1.91, "PBE0-D3(BJ)": 1.92, "r²SCAN-D4": 1.97, "B2GP-PLYP-D3(BJ)": 2.17}, "agreement": "They agree on its sign, and span 0.26 eV (14% of ωB97M-V's).", "of_which_eV": {"zero-point": -0.14, "spin–orbit": 0.0}}, {"dissociative ionisation": "e⁻ + VEt4 → VEt3⁺ (rearranged) + C2H5 + 2 e⁻", "eV": {"ωB97M-V": 8.26, "PBE0-D3(BJ)": 8.14, "r²SCAN-D4": 8.02, "B2GP-PLYP-D3(BJ)": 8.28}, "agreement": "They agree on its sign, and span 0.26 eV (3% of ωB97M-V's).", "of_which_eV": {"zero-point": -0.08, "spin–orbit": 0.0}, "dissociation_energy_of_VEt4⁺_into_these_in_ωB97M-V_eV": 2.75}, {"dissociative ionisation": "e⁻ + VEt4 → VEt3 + C2H5⁺ + 2 e⁻", "eV": {"ωB97M-V": 9.9, "PBE0-D3(BJ)": 10.08, "r²SCAN-D4": 10.26, "B2GP-PLYP-D3(BJ)": 10.26}, "agreement": "They agree on its sign, and span 0.36 eV (4% of ωB97M-V's).", "of_which_eV": {"zero-point": -0.11, "spin–orbit": 0.0}, "dissociation_energy_of_VEt4⁺_into_these_in_ωB97M-V_eV": 4.39}, {"dissociative attachment": "e⁻ + VEt4 → VEt3⁻ (rearranged) + C2H5", "eV": {"ωB97M-V": 1.04, "PBE0-D3(BJ)": 1.11, "r²SCAN-D4": 1.29, "B2GP-PLYP-D3(BJ)": 1.39}, "agreement": "They agree on its sign, and span 0.35 eV (34% of ωB97M-V's).", "of_which_eV": {"zero-point": -0.22, "spin–orbit": 0.0}, "dissociation_energy_of_VEt4⁻_into_these_in_ωB97M-V_eV": 2.6}, {"dissociative attachment": "e⁻ + VEt4 → VEt3 + C2H5⁻", "eV": {"ωB97M-V": 2.15, "PBE0-D3(BJ)": 2.31, "r²SCAN-D4": 2.41, "B2GP-PLYP-D3(BJ)": 2.51}, "agreement": "They agree on its sign, and span 0.36 eV (17% of ωB97M-V's).", "of_which_eV": {"zero-point": -0.18, "spin–orbit": 0.0}, "dissociation_energy_of_VEt4⁻_into_these_in_ωB97M-V_eV": 3.71}, {"ion pair": "e⁻ + VEt4 → VEt3⁺ (rearranged) + C2H5⁻ + e⁻", "eV": {"ωB97M-V": 8.5, "PBE0-D3(BJ)": 8.53, "r²SCAN-D4": 8.46, "B2GP-PLYP-D3(BJ)": 8.62}, "agreement": "They agree on its sign, and span 0.16 eV (2% of ωB97M-V's).", "of_which_eV": {"zero-point": -0.12, "spin–orbit": 0.0}}]}], "notes": ["In ωB97M-V the lowest dissociative ionisation here is e⁻ + VEt4 → VEt3⁺ (rearranged) + C2H5 + 2 e⁻, at 8.26 eV. It's the lowest in the other methods too.", "Of the thresholds given, the lowest whose ion keeps its own bonds is e⁻ + VEt4 → VEt3 + C2H5⁺ + 2 e⁻, at 9.90 eV.", "In ωB97M-V the lowest dissociative attachment here is e⁻ + VEt4 → VEt3⁻ (rearranged) + C2H5, at 1.04 eV. It's the lowest in the other methods too.", "Of the thresholds given, the lowest whose ion keeps its own bonds is e⁻ + VEt4 → VEt3 + C2H5⁻, at 2.15 eV."]}, "structures": [{"species": "VEt4", "spin": "doublet", "⟨S²⟩_in_ωB97M-V": 0.77, "in_ωB97X-D3(BJ)": {"parts": [{"part": "V", "count": 1, "Hirshfeld_charge_e": 0.42, "Hirshfeld_spin": 1.02}, {"part": "Et", "count": 4, "distances_Å": {"V–C": 2.008}, "Hirshfeld_charge_e": -0.11, "Hirshfeld_spin": -0.01}], "angles_degrees": {"C–V–C": [104, 105, 112, 113]}, "zero_point_energy_eV": 6.948, "atoms_Å": "V 0.000 0.000 0.000; C -1.359 1.450 2.247; C -0.330 1.626 1.130; H -1.133 0.569 2.871; H -1.405 2.321 2.924; H -2.372 1.306 1.835; H 0.691 1.786 1.539; H -0.555 2.499 0.490; C -1.864 0.848 -2.191; C -1.671 -0.200 -1.095; H -2.718 0.620 -2.852; H -2.046 1.846 -1.760; H -0.972 0.930 -2.836; H -2.554 -0.280 -0.436; H -1.501 -1.211 -1.525; C 1.810 -0.826 -2.244; C 1.642 0.212 -1.135; H 2.643 -0.587 -2.928; H 2.010 -1.826 -1.826; H 0.900 -0.908 -2.864; H 1.455 1.226 -1.551; H 2.542 0.291 -0.499; C 1.424 -1.479 2.187; C 0.362 -1.640 1.099; H 1.218 -0.604 2.828; H 2.425 -1.332 1.748; H 1.487 -2.356 2.854; H 0.567 -2.506 0.443; H -0.647 -1.803 1.536"}}, {"species": "VEt4⁺", "spin": "triplet", "⟨S²⟩_in_ωB97M-V": 2.05, "spins_relaxed": ["singlet", "triplet"], "starts_relaxed": {"by the learned potential": 37, "by DFT": 5}, "in_ωB97X-D3(BJ)": {"parts": [{"part": "V", "count": 1, "Hirshfeld_charge_e": 0.33, "Hirshfeld_spin": 1.91}, {"part": "Et", "count": 1, "distances_Å": {"V–C": 2.874}, "Hirshfeld_charge_e": 0.3, "Hirshfeld_spin": 0.06}, {"part": "Et", "count": 2, "distances_Å": {"V–C": 2.021}, "Hirshfeld_charge_e": 0.07, "Hirshfeld_spin": -0.01}, {"part": "Et", "count": 1, "distances_Å": {"V–C": 2.386}, "Hirshfeld_charge_e": 0.23, "Hirshfeld_spin": 0.04}], "angles_degrees": {"C–V–C": [32, 112, 115, 118, 119, 123]}, "zero_point_energy_eV": 7.192, "atoms_Å": "V 0.000 0.000 0.000; C 0.737 -1.917 1.231; C -0.708 -2.323 1.536; H 0.962 -1.939 0.138; H 1.476 -2.608 1.658; H 1.011 -0.928 1.674; H -0.856 -2.371 2.626; H -0.897 -3.333 1.142; C 1.663 0.336 -1.635; C 0.310 -0.236 -1.983; H 1.866 1.319 -2.082; H 1.777 0.567 -0.513; H 2.513 -0.336 -1.824; H -0.266 0.353 -2.708; H 0.336 -1.294 -2.290; C -3.190 -1.708 1.213; C -1.731 -1.351 0.935; H -3.377 -1.733 2.297; H -3.424 -2.700 0.801; H -3.875 -0.976 0.761; H -1.622 -1.312 -0.183; H -1.572 -0.324 1.359; C -0.875 2.188 -0.050; C 0.186 1.778 0.945; H -1.199 1.326 -0.741; H -1.830 2.503 0.394; H -0.542 2.940 -0.778; H 1.118 2.354 0.886; H -0.169 1.739 1.987"}}, {"species": "VEt4⁻", "spin": "triplet", "⟨S²⟩_in_ωB97M-V": 2.02, "spins_relaxed": ["singlet", "triplet"], "starts_relaxed": {"by the learned potential": 37, "by DFT": 4}, "in_ωB97X-D3(BJ)": {"parts": [{"part": "V", "count": 1, "Hirshfeld_charge_e": 0.32, "Hirshfeld_spin": 1.9}, {"part": "Et", "count": 4, "distances_Å": {"V–C": 2.112}, "Hirshfeld_charge_e": -0.33, "Hirshfeld_spin": 0.03}], "angles_degrees": {"C–V–C": [109, 110]}, "zero_point_energy_eV": 6.861, "atoms_Å": "V 0.000 0.000 0.000; C -1.534 1.412 2.214; C -0.319 1.633 1.301; H -1.409 0.502 2.830; H -1.743 2.246 2.917; H -2.455 1.259 1.622; H 0.592 1.796 1.916; H -0.455 2.562 0.708; C -1.885 1.006 -2.165; C -1.669 -0.226 -1.274; H -2.754 0.933 -2.854; H -2.039 1.916 -1.556; H -0.997 1.202 -2.795; H -2.579 -0.418 -0.666; H -1.530 -1.130 -1.905; C 1.974 -0.811 -2.166; C 1.720 0.337 -1.178; H 2.871 -0.679 -2.808; H 2.103 -1.772 -1.635; H 1.114 -0.946 -2.848; H 1.607 1.295 -1.731; H 2.603 0.471 -0.517; C 1.449 -1.617 2.129; C 0.269 -1.748 1.154; H 1.301 -0.768 2.821; H 2.392 -1.414 1.587; H 1.631 -2.514 2.758; H 0.427 -2.618 0.482; H -0.664 -1.964 1.717"}}], "notes_on_the_results": {"doubts": ["In the reference determinant of B2GP-PLYP-D3(BJ), VEt3⁺ is a mixture of spins (⟨S²⟩ is 0.96, against 0.75 for a pure doublet), which makes B2GP-PLYP-D3(BJ) less sure.", "In the reference determinant of B2GP-PLYP-D3(BJ), VEt4 at the anion's structure is a mixture of spins (⟨S²⟩ is 0.94, against 0.75 for a pure doublet), which makes B2GP-PLYP-D3(BJ) less sure."]}, "run_times": ["ωB97X-D3(BJ) relaxations of a neutral species, with its vibrations, and its single points in four functionals and with spin–orbit coupling, and its ions at that structure, its Hartree–Fock orbitals and its dipole in small fields, in PySCF (29 atoms): 2,212 s on 16 vCPUs (Intel Xeon).", "search over the ions' shapes, conformers and spins, with the learned potential OrbMol-v2, 3 runs (7 to 29 atoms): 40 to 358 s each on 4 vCPUs (AMD EPYC).", "ωB97X-D3(BJ) relaxations of a cation, with its vibrations, and its single points in four functionals and with spin–orbit coupling, in PySCF (29 atoms): 2,047 s on 16 vCPUs (AMD EPYC).", "ωB97X-D3(BJ) relaxations of an anion, with its vibrations, and its single points in four functionals and with spin–orbit coupling, in PySCF (29 atoms): 2,264 s on 16 vCPUs (AMD EPYC).", "ωB97X-D3(BJ) relaxations of a neutral species, with its vibrations, and its single points in four functionals and with spin–orbit coupling, and its ions at that structure, its Hartree–Fock orbitals and its dipole in small fields, in PySCF (22 atoms): 2,085 s on 8 vCPUs (Intel Xeon).", "ωB97X-D3(BJ) relaxations of a cation, with its vibrations, and its single points in four functionals and with spin–orbit coupling, in PySCF (22 atoms): 1,230 s on 8 vCPUs (AMD EPYC).", "ωB97X-D3(BJ) relaxations of an anion, with its vibrations, and its single points in four functionals and with spin–orbit coupling, in PySCF (22 atoms): 2,324 s on 8 vCPUs (Intel Xeon).", "ωB97X-D3(BJ) relaxations of a neutral species, with its vibrations, and its single points in four functionals and with spin–orbit coupling, and its ions at that structure, its Hartree–Fock orbitals and its dipole in small fields, in PySCF (7 atoms): 108 s on 4 vCPUs (AMD EPYC).", "ωB97X-D3(BJ) relaxations of a cation, with its vibrations, and its single points in four functionals and with spin–orbit coupling, in PySCF (7 atoms): 83 s on 4 vCPUs (AMD EPYC).", "ωB97X-D3(BJ) relaxations of an anion, with its vibrations, and its single points in four functionals and with spin–orbit coupling, in PySCF (7 atoms): 101 s on 4 vCPUs (Intel Xeon)."]}